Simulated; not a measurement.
{"formula": "WMoCr2", "space_group": "P4/mmm", "property": "Bader charges", "method": {"name": "r²SCAN, with Bader's analysis of the density", "program": "our DFT code", "known_error": "In our tests on over 100 crystals, our DFT code's and VASP's mean charges of an element differed by 0.01 e in the median, and by about 0.3 e at most, in perchlorates, where our DFT code's match a calculation with all the electrons."}, "notes": ["A Bader charge is not an oxidation state: in a salt it's usually smaller, and in an alloy it also counts how the atoms share the space.", "Our own script averages the atoms' charges, and gives any maximum of the density on a bond between two like atoms of a non-metal or metalloid to those atoms.", "Electrons between the atoms, as in an electride, count as an atom's unless the density has a maximum there.", "The values leave out spin–orbit coupling.", "The remaining notes are on the crystal's structure and ground state.", "r²SCAN puts the magnetic metals Cr, Fe and Co too low in energy beside many of their compounds, so one that has been made can seem unstable, most of all where that element is among its competing phases."], "caution": "The crystal's structure or ground state is in some doubt; see the notes after the results.", "structure": {"cell": {"a": 3.009, "c": 6.02}, "sites": [["W", "1a", 0, 0, 0], ["Mo", "1b", 0, 0, 0.5], ["Cr", "2h", 0.5, 0.5, 0.2507]], "relaxed_in": "r²SCAN", "starting_structure": "a calculated one from the Alexandria database"}, "values": {"mean_charges_e": {"W": -0.3, "Mo": -0.13, "Cr": 0.21}, "mean_basin_volumes_Å3": {"W": 16.8, "Mo": 15.7, "Cr": 11.0}}, "ground_state": {"method": "r²SCAN", "program": "our DFT code", "energy_above_hull_meV_per_atom": 167, "magnetic_order": "ferrimagnetic", "kind_of_order_is_decided_in_this_method": false}, "notes_on_the_results": {"notes": ["The remaining notes are on the crystal's structure and ground state.", "DFT often gives a metal weak moments that the real one lacks, so this one's may not be real."]}, "run_times": {"this_property": ["Our DFT code, r²SCAN single point with Bader charges (4 atoms, 3,872 k-points, spin-polarised): 2.2 min on 4 vCPUs (Intel Xeon)."]}}